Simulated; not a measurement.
{"formula": "Ag2HgSnTe3S", "space_group": "Cm", "property": "point defect", "of": {"defect": "S vacancy"}, "method": {"name": "r²SCAN+rVV10 supercell at one k-point, searched from several starting structures in PBEsol, corrected for its size, and set against HSE06's band edges", "program": "VASP 6.6.1, with our DFT code for the band edges and the permittivity, and pydefect 0.10.1 for the correction", "known_error": "Seven anion vacancies' levels were 0.6 eV from measured ones on average; formation energies were 0.5 eV off for Schottky and Frenkel pairs, nearly all in halides, and a like calculation of neutral oxygen vacancies was 0.8 eV off."}, "notes": ["The remaining notes are on the crystal's structure and ground state.", "The ground state's two gaps alone don't show whether spin–orbit coupling has inverted the bands.", "r²SCAN+rVV10 puts Cu's and Ag's filled d levels too high, so such a compound's gap is typically 0.6 to 1.1 eV too narrow, and can close."], "caution": "Some of these results are doubtful; see the notes after them.", "values": {"host_band_gap_eV": 0.55, "stable_charges": [0], "further_charges_may_be_stable": true, "transition_levels": [], "formation_energy_with_fermi_level_at_valence_band_top_eV": {"0": 1.19}, "formation_energy_with_fermi_level_in_mid_gap_eV": 1.19, "growth_for_these_energies": {"favours_the_defect": "most", "chemical_potentials_from_elements_at_0_K_eV": {"S": -0.43}, "in_equilibrium_with": ["the phases into which the crystal would decompose, in its place", "elemental Te", "solid Ag₂Te from the Materials Project", "solid SnS₂ from the Materials Project", "solid AgSnTe₂ (structure by analogy)"]}}, "structure": {"cell": {"a": 8.739, "b": 8.94, "c": 7.628, "beta": 124.69}, "sites": [["Ag", "4b", 0, 0.219, 0], ["Hg", "2a", 0.5279, 0, 0.4713], ["Sn", "2a", 0.0243, 0, 0.4622], ["Te", "2a", 0.6351, 0, 0.1879], ["Te", "4b", 0.1214, 0.2446, 0.7298], ["S", "2a", 0.1451, 0, 0.2423]], "relaxed_in": "r²SCAN+rVV10", "starting_structure": "a calculated one from the Open Quantum Materials Database"}, "ground_state": {"method": "r²SCAN+rVV10", "program": "our DFT code", "energy_above_hull_meV_per_atom": 46, "magnetic_order": "none"}, "notes_on_the_results": {"notes": ["Charges from +2 to 0 were calculated, in a supercell of 48 atoms whose images lie 11.8 Å apart. There, at one mean-value k-point, away from Γ, VASP relaxed six defect structures with PBEsol, and then, with r²SCAN+rVV10, the best at each charge that the defect held. A relaxation stops, often at its first step in the second functional, once it is predicted to gain under 4 meV more in the first or 8 meV in the second, and that gain is counted. One that runs out of steps may have up to 50 meV left. The size correction (after Kumagai and Oba) uses a static permittivity of 12.9 to 16.4 by axis, from our DFT code's perturbation theory with r²SCAN. That functional gives this crystal a direct gap of only 0.28 eV, so the permittivity is a rough one, from a coarse k-mesh that avoids the points of high symmetry.", "Aligned by the mean electrostatic potential, HSE06's valence-band top lies 0.27 eV below r²SCAN+rVV10's, and its conduction-band bottom 0.07 eV above r²SCAN+rVV10's, whose gap is 0.21 eV with the supercell's settings. These values leave out spin–orbit coupling, which narrows the ground state's gap by 0.10 eV. Unless it is said below, a deep level stays put while those edges move, so its depth changes by that edge's shift.", "The defect is neutral at every Fermi level, with no level in the gap.", "At a charge of 0, its nearest Sn (at first 2.44 Å away) moves about 0.6 Å inwards, its 2 nearest Ag (at first 2.49 Å away) move about 0.85 Å outwards, and its nearest Hg (at first 2.75 Å away) moves about 0.7 Å outwards.", "These energies put the crystal 46 meV per atom above its competing phases of other formulas, so it is taken as level with them, which narrows the chemical potentials' range or fixes them.", "No run was made at a negative charge, since the search stops where PBEsol shows no level of the defect's own for more electrons, so such a state isn't ruled out."]}, "run_times": {"this_property": ["Our DFT code, r²SCAN single point, 2 runs (8 atoms): 10 s (36 k-points) and 34 s (144 k-points) on 4 vCPUs (Intel Xeon).", "Our DFT code, r²SCAN single point with band energies (8 atoms, 100 k-points, bands at 147 k-points): 38 s on 16 vCPUs (Intel Xeon).", "Our DFT code, r²SCAN single point with band energies, 3 runs (8 atoms, 100 k-points): from 17 s (bands at 15 k-points) to 20 s (bands at 20 k-points) on 4 vCPUs, summing to 56 s.", "Our DFT code, HSE06 single point with band energies, 2 runs (8 atoms, 75 k-points): 3.3 min (bands at 5 k-points) and 3.8 min (bands at 4 k-points) on 16 vCPUs (AMD EPYC).", "Our DFT code, HSE06 single point (8 atoms, 75 k-points): 2.4 min on 16 vCPUs (AMD EPYC).", "Our DFT code, r²SCAN single point with band energies (8 atoms, 75 k-points, bands at 4 k-points): 21 s on 4 vCPUs (AMD EPYC).", "Our DFT code, r²SCAN DFPT permittivity and Born charges with their ground state (8 atoms, 32 k-points): 2.2 min on 16 vCPUs (AMD EPYC).", "Our DFT code, r²SCAN DFPT Γ-point phonons with their ground state (8 atoms, 32 k-points): 12 min on 16 vCPUs (AMD EPYC).", "pydefect, finite-size charge corrections, 3 runs: 3 s each on 4 vCPUs (AMD EPYC), summing to 9 s.", "Its runs, timed or not, include those on the perfect crystal, and any on an element, but not those behind its hull of competing phases."]}}